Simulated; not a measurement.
{"material": "amorphous Si₇₃Ba₂₇ oxynitride with 11% N", "family": "silicate glasses and oxynitrides", "design": {"base": "Si", "second": "Ba", "second_percent": 27, "third": null, "third_percent": 0, "fourth": null, "fourth_percent": 0, "nitrogen": 11}, "nominal_atomic_percent": {"Ba": 10.23, "N": 6.83, "O": 55.29, "Si": 27.65}, "method": "One cell of this glass, which learned potentials quenched from the melt and DFT then relaxed. One cell's values scatter about the glass's. Springs kept the hot anions from pairing. So fast a quench leaves more disorder than a real glass has, and the composition may really crystallise or unmix. VASP then calculated the cells in r²SCAN+rVV10 at one k-point, without spin. A cell counts as relaxed if no force is over 0.15 eV/Å. A learned potential proposes how the ions follow a strain or a field, and directions in which it slides are pinned. That can leave one cell's modulus a fifth too high. The moduli are Voigt's averages, an upper bound. Neighbours are counted within 1.32 times the cation's usual distance to its three nearest anions, and their means are over the cations. The mean bond length averages each kind of bond's median. The formation energy is from the elements' crystals and molecules, whose runs had their own cutoff and k-meshes, with no correction. The electrons' responses are plain r²SCAN's. The spectrum is of independent electrons on a finer mesh, with the empty bands raised by HSE06's shift. Tauc's line is fitted where α is 30,000 to 200,000 per cm, and no gap is given where it ends well below the cells' lowest transitions. The index is at 633 nm, from ε∞ in a finite field, with that spectrum's dispersion.", "check_against_measurements": {"summary": "Against measurements on dense films and bulk glasses of oxides and oxynitrides, this method's mean error, and its root-mean-square error in a change, were: density 1% low and 5% (45 cases); Young's modulus 18% low and 21% (29 cases); index 1% high and 3% (34 cases); dielectric constant κ 3% low and 37% (76 cases); Tauc gap 13% low and 23% (31 cases, and 1 with no value). Over amorphous materials of all sorts, they were 1% high and 2% for 50 bond lengths, and 1% high and 13% for 53 coordination numbers. No formation energy or thermal conductivity was compared.", "properties": {"density": {"bar": "met", "least_change_taken_as_resolved": "12%"}, "Young's modulus": {"bar": "missed, with an error in a change of 21% (23% among films), against a bar of 11% and 64% for predicting no change", "least_change_taken_as_resolved": "26%"}, "refractive index": {"bar": "missed, with an error in a change of 4.1% among films, against a bar of 3.5% and 19% for predicting no change", "least_change_taken_as_resolved": "7%"}, "dielectric constant κ": {"bar": "missed, with an error in a change of 37% (45% among films), against a bar of 15% and 90% for predicting no change", "least_change_taken_as_resolved": "57%"}, "Tauc gap": {"bar": "missed, with an error in a change of 23%, against a bar of 9% and 39% for predicting no change", "least_change_taken_as_resolved": "26%"}, "mean bond length": {"bar": "missed, with an error in a change of 2.7% among films, against a bar of 2% and 22% for predicting no change", "least_change_taken_as_resolved": "4%"}, "mean coordination number": {"bar": "missed, with an error in a change of 13% (15% among films), against a bar of 10% and 69% for predicting no change", "least_change_taken_as_resolved": "17%"}}}, "atoms_in_the_cell": {"Ba": 10, "N": 6, "O": 55, "Si": 27}, "density_g_per_cm3": 3.534, "youngs_modulus_gpa": 66.467, "mean_coordination": 4.919, "mean_bond_length_angstrom": 2.128, "formation_energy_ev_per_atom": -2.914, "static_dielectric_constant": 8.53, "refractive_index": 1.646, "tauc_gap_ev": 5.948, "bulk_modulus_gpa": 49.29, "shear_modulus_gpa": 26.061, "electronic_dielectric_constant": 2.664, "hse06_gap_between_levels_at_gamma_ev": 5.062, "failures": [], "structure_from_the_learned_potential": {"cubic_cell_side_angstrom": 11.35, "positions_angstrom": {"Ba": [[8.876, 8.505, 10.245], [0.895, 0.125, 9.598], [1.927, 6.911, 3.819], [7.858, 11.131, 2.662], [10.807, 10.133, 5.958], [10.78, 2.812, 3.286], [3.974, 8.991, 11.059], [5.996, 4.569, 5.054], [1.219, 5.083, 10.654], [4.767, 2.406, 8.736]], "N": [[5.811, 8.81, 2.156], [7.34, 9.991, 7.432], [5.634, 10.912, 4.004], [5.821, 4.314, 0.457], [7.158, 2.892, 6.907], [3.21, 0.178, 5.308]], "O": [[3.449, 1.591, 2.226], [9.059, 7.845, 7.156], [7.395, 10.523, 11.193], [6.861, 6.602, 3.378], [2.516, 9.56, 8.967], [6.799, 6.757, 0.621], [3.514, 5.817, 5.531], [7.614, 5.418, 7.595], [3.049, 4.594, 0.746], [11.338, 5.634, 2.977], [1.272, 0.181, 1.897], [6.727, 4.002, 9.479], [9.709, 3.208, 5.945], [9.278, 3.628, 8.517], [9.277, 7.53, 2.91], [8.432, 5.235, 10.794], [1.095, 1.87, 4.715], [10.637, 3.732, 0.268], [4.925, 2.087, 4.508], [2.274, 2.762, 9.326], [11.105, 7.542, 5.496], [3.012, 0.167, 11.242], [10.405, 10.974, 3.254], [10.471, 5.512, 7.1], [8.78, 6.182, 5.139], [7.861, 0.8, 9.064], [5.471, 0.516, 6.669], [7.818, 8.582, 4.989], [1.838, 7.591, 0.273], [4.606, 9.467, 7.348], [3.781, 8.985, 4.211], [2.749, 2.496, 6.728], [2.397, 4.886, 7.826], [4.977, 5.361, 7.616], [3.264, 7.289, 7.874], [6.065, 2.036, 2.037], [6.189, 1.605, 10.89], [4.53, 3.923, 2.838], [4.65, 6.328, 1.996], [6.401, 7.526, 7.056], [8.888, 0.753, 6.6], [9.068, 5.088, 1.908], [1.119, 0.411, 6.998], [2.242, 9.091, 6.286], [3.644, 10.332, 2.091], [8.108, 1.986, 4.351], [5.577, 11.063, 9.21], [11.136, 9.27, 10.86], [9.822, 10.446, 8.465], [6.284, 6.55, 9.624], [8.165, 2.903, 0.729], [10.628, 7.015, 0.759], [1.342, 9.988, 4.116], [0.339, 3.279, 7.672], [0.463, 8.96, 2.061]], "Si": [[4.867, 0.526, 5.102], [0.462, 10.424, 2.781], [4.432, 4.798, 1.424], [1.936, 1.254, 5.904], [4.831, 9.739, 3.123], [6.786, 5.437, 10.818], [3.467, 5.878, 7.098], [10.147, 6.3, 2.18], [8.341, 2.187, 5.91], [4.7, 2.307, 2.903], [1.927, 3.313, 7.883], [6.296, 6.228, 8.031], [9.164, 4.211, 0.507], [9.951, 6.748, 6.199], [10.288, 3.912, 7.279], [7.64, 8.504, 6.639], [5.722, 10.569, 7.632], [7.693, 3.851, 8.167], [6.551, 2.767, 0.649], [2.716, 9.959, 4.983], [3.092, 8.9, 7.673], [6.056, 7.2, 2.009], [8.186, 7.252, 4.061], [0.427, 8.268, 0.569], [6.828, 0.256, 10.208], [2.861, 0.273, 1.458], [8.556, 11.215, 7.922]]}}, "structure_relaxed_by_dft": {"cubic_cell_side_angstrom": 11.331, "positions_angstrom": {"Ba": [[8.842, 8.44, 10.221], [0.849, 0.14, 9.609], [1.888, 6.947, 3.884], [7.848, 11.15, 2.63], [10.794, 10.127, 5.944], [10.7, 2.806, 3.311], [3.984, 8.977, 11.024], [5.942, 4.584, 5.054], [1.206, 5.105, 10.621], [4.711, 2.38, 8.834]], "N": [[5.849, 8.816, 2.162], [7.313, 9.971, 7.428], [5.632, 10.932, 3.989], [5.888, 4.315, 0.494], [7.112, 2.874, 6.881], [3.217, 0.188, 5.312]], "O": [[3.445, 1.59, 2.212], [9.02, 7.817, 7.156], [7.405, 10.469, 11.168], [6.839, 6.579, 3.364], [2.463, 9.554, 8.959], [6.844, 6.758, 0.612], [3.49, 5.807, 5.548], [7.587, 5.389, 7.569], [3.144, 4.578, 0.571], [11.327, 5.624, 2.991], [1.288, 0.15, 1.845], [6.722, 3.984, 9.478], [9.666, 3.195, 5.916], [9.246, 3.591, 8.49], [9.261, 7.512, 2.901], [8.465, 5.207, 10.767], [1.105, 1.88, 4.696], [10.664, 3.708, 0.289], [4.893, 2.121, 4.512], [2.217, 2.724, 9.323], [11.075, 7.54, 5.497], [3.054, 0.195, 11.189], [10.399, 10.98, 3.242], [10.436, 5.498, 7.092], [8.757, 6.163, 5.126], [7.86, 0.793, 9.056], [5.467, 0.533, 6.671], [7.792, 8.562, 4.982], [1.837, 7.6, 0.239], [4.576, 9.462, 7.364], [3.801, 8.985, 4.208], [2.757, 2.501, 6.725], [2.379, 4.871, 7.855], [4.952, 5.337, 7.636], [3.247, 7.279, 7.89], [6.061, 2.062, 2.067], [6.209, 1.578, 10.915], [4.48, 3.946, 2.806], [4.651, 6.347, 1.926], [6.364, 7.504, 7.036], [8.861, 0.748, 6.585], [9.064, 5.064, 1.906], [1.115, 0.422, 6.988], [2.234, 9.068, 6.267], [3.666, 10.313, 2.063], [8.081, 1.955, 4.326], [5.569, 11.049, 9.213], [11.088, 9.28, 10.872], [9.811, 10.404, 8.43], [6.301, 6.536, 9.61], [8.198, 2.862, 0.745], [10.623, 6.989, 0.754], [1.357, 9.993, 4.105], [0.33, 3.266, 7.618], [0.466, 8.928, 2.076]], "Si": [[4.871, 0.554, 5.101], [0.473, 10.408, 2.768], [4.457, 4.807, 1.377], [1.942, 1.263, 5.892], [4.849, 9.739, 3.117], [6.818, 5.423, 10.803], [3.446, 5.862, 7.122], [10.138, 6.283, 2.178], [8.296, 2.172, 5.89], [4.675, 2.33, 2.904], [1.906, 3.293, 7.877], [6.28, 6.208, 8.018], [9.183, 4.182, 0.509], [9.916, 6.736, 6.194], [10.252, 3.893, 7.254], [7.606, 8.487, 6.633], [5.702, 10.562, 7.628], [7.657, 3.819, 8.145], [6.579, 2.757, 0.675], [2.729, 9.954, 4.979], [3.061, 8.889, 7.672], [6.068, 7.202, 1.987], [8.162, 7.236, 4.049], [0.422, 8.26, 0.571], [6.834, 0.239, 10.202], [2.881, 0.273, 1.428], [8.541, 11.184, 7.906]]}}, "run_times": ["melt and quench on the learned potential PET-MAD-S 1.6 (with VASP's single points, to correct its pressure), 6 runs (95 to 100 atoms): 5,573 to 8,802 s each on 4 vCPUs (AMD EPYC).", "r²SCAN+rVV10 relaxation in VASP, 6 runs (95 to 100 atoms): 239 to 996 s each on 16 vCPUs (AMD EPYC, Intel Xeon).", "r²SCAN response to a field in VASP, 4 runs (95 to 100 atoms): 815 to 1,051 s each on 16 vCPUs (AMD EPYC, Intel Xeon).", "r²SCAN+rVV10 force constants in VASP, 4 runs (95 to 100 atoms): 675 to 1,206 s each on 16 vCPUs (AMD EPYC, Intel Xeon).", "r²SCAN+rVV10 elastic constants in VASP, 6 runs (95 to 100 atoms): 532 to 998 s each on 16 vCPUs (AMD EPYC, Intel Xeon).", "HSE06 levels in VASP, 4 runs (95 to 100 atoms): 106 to 241 s each on 16 vCPUs (AMD EPYC).", "r²SCAN optical spectrum in VASP, 4 runs (95 to 100 atoms): 305 to 662 s each on 16 vCPUs (AMD EPYC, Intel Xeon)."]}